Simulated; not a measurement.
{"formula": "Sc5Ir4Cu", "space_group": "P4/mmm", "property": "optical response and colour of a metal", "method": {"name": "r²SCAN", "program": "dft", "known_error": "In our tests on 21 metals, its reflectance near 633 nm missed the measured one by 4 percentage points in the median, but by 19 to 28 in copper, TiN and AuAl₂, and in an earlier test by 38 in VN."}, "notes": ["The spectrum is that of independent particles, without local fields or spin–orbit coupling. The free electrons' damping isn't calculated, but taken as 0.1 eV. The transitions between bands are smeared by 0.1 eV, and their lifetimes, which would smooth peaks and dips, are left out.", "A reflectance is a flat surface's at normal incidence, and the colour is that of its mirror reflection in daylight. They and ε are means over polarisations. The film is free-standing and has that mean ε, and the sunlight is AM1.5G. The sphere is far smaller than the wavelength, and a value for a range is a mean over photon energy. The dip is the lowest clear local minimum from 390 to 750 nm, and its place is only rough.", "The lowest plasmon is taken as the first energy at which ε₁ rises through zero with an ε₂ under 2, or under 5 if that zero is sharp. The strongest peak of energy loss can lie far higher. Over 8 eV ε₁ often grazes zero, so the plasmon can be many eV wide, and another zero could have counted. Its energy hasn't been tested against measurement."], "values": {"unscreened_plasma_energy_of_free_electrons_eV": 4.32, "least_unscreened_plasma_energy_over_polarisations_eV": 4.26, "polarisation_of_plasmon_and_onset": "none, as they are those of the mean ε", "lowest_plasmon_eV": 12.67, "interband_onset_eV": null, "reflectance_percent": {"450 nm": 33, "550 nm": 52, "633 nm": 65, "650 nm": 66}, "permittivity_at_633_nm": {"ε1": -9.1, "ε2": 12}, "dip_in_reflectance": {"wavelength_nm": 400, "reflectance_percent": 30}, "interband_ε2": {"0.5 eV": 36, "0.75 eV": 57, "1 eV": 70, "1.25 eV": 44, "1.5 eV": 26, "2 eV": 11, "3 eV": 7.7, "5 eV": 17}, "plasmonic_quality_−ε1/ε2_at_633_nm": 0.78, "colour_CIELAB": {"L*": 77, "a*": 6, "b*": 21, "C*": 22}, "sunlight_absorbed_by_an_opaque_piece_percent": 39, "daylight_through_a_10_nm_film_percent": 42, "width_of_hyperbolic_range_eV": 0.0, "absorption_of_a_small_sphere_in_water_um2_per_um3": {"400 to 700 nm": 23, "700 to 1350 nm": 3.7}, "mean_interband_ε2_from_800_to_2500_nm": 49}, "structure": {"cell": {"a": 3.174, "c": 16.556}, "sites": [["Sc", "1a", 0, 0, 0], ["Sc", "2g", 0, 0, 0.1982], ["Sc", "2g", 0, 0, 0.397], ["Ir", "2h", 0.5, 0.5, 0.0992], ["Ir", "2h", 0.5, 0.5, 0.2991], ["Cu", "1d", 0.5, 0.5, 0.5]], "relaxed_in": "r²SCAN", "starting_structure": "a calculated one from the Alexandria database"}, "ground_state": {"method": "r²SCAN", "program": "dft", "energy_above_hull_meV_per_atom": 6, "magnetic_order": "none"}, "notes_on_the_results": {"notes": ["The free electrons' plasma energy is 4.32 eV (4.3 across c and 4.4 along c). The mean ε₁ first rises through zero at 0.58 eV, but with an ε₂ of 52 that is too damped to count as a plasmon. The lowest zero that is sharp, or has little loss, is the plasmon at 12.67 eV.", "Up to 8 eV, the mean ε₂ of the transitions between bands has local peaks of 70 at 1.0 eV and 19 at 4.7 eV. It is already over 1 at 0.3 eV, the lowest energy that is looked at, so no onset is given. A clear window, in which it stays under 1 just above the plasmon, is looked for only where the plasmon lies under 5 eV.", "At 633 nm, by axis, ε is −6.8 + 13i across c and −14 + 9.8i along c. Depending on the polarisation, it reflects 60% across c and 75% along c, a contrast of 16 points by the unrounded values.", "Between 0.5 and 5 eV, a small sphere of it in water absorbs with its most prominent peak at 2.38 eV, where its cross-section for each volume is 32 μm² per μm³ and ε is −3.0 + 5.6i for the polarisation that absorbs most. The sphere's plasmon needs ε₁ near −3.5 and a small ε₂.", "From 2.45 eV to 2.64 eV, ε₁ is negative for one polarisation and positive for another, and that is the widest of several such stretches. But to count as hyperbolic it has to be larger in size than ε₂ in both, and no such range is 0.05 eV wide. Within that stretch it comes nearest at 2.54 eV, where ε is 1.2 + 8.7i across c and −0.88 + 5.8i along c."]}, "run_times": {"this_property": ["r²SCAN single point with independent-particle optics (10 atoms, 392 k-points, 167 bands, k·p interpolation between the k-points): 2.5 min on 4 vCPUs (AMD EPYC)."]}}